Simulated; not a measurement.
{"formula": "Cu2O", "space_group": "Pn-3m", "property": "point defect", "of": {"defect": "O vacancy"}, "method": {"name": "r²SCAN supercell at one k-point, searched from several starting structures in PBEsol, corrected for its size, and set against HSE06's band edges, with the energies of the states that are stable or nearly so from a larger supercell of 120 atoms", "program": "VASP 6.6.1, with our DFT code for the band edges and the permittivity, and pydefect 0.10.1 for the correction", "known_error": "Seven anion vacancies' levels were 0.6 eV from measured ones on average; formation energies were 0.5 eV off for Schottky and Frenkel pairs, nearly all in halides, and a like calculation of neutral oxygen vacancies was 0.8 eV off; those tests had no larger supercell."}, "notes": ["Charges from +2 to 0 were calculated, in a supercell of 54 atoms whose images lie 9.5 Å apart. There, at one mean-value k-point, away from Γ, VASP relaxed five defect structures with PBEsol, and then, with r²SCAN, the best at each charge that the defect held. A relaxation stops, often at its first step in the second functional, once it is predicted to gain under 4 meV more in the first or 8 meV in the second, and that gain is counted. One that runs out of steps may have up to 50 meV left. The size correction (after Kumagai and Oba) uses a static permittivity of 9.2.", "O₂ is taken as no richer than at 1000 K and 1 bar, and all else is at 0 K.", "The remaining notes are on the crystal's structure and ground state.", "r²SCAN binds monovalent Cu in oxides too weakly against divalent Cu and the metal, by about 0.1 eV for each Cu atom in our test against measurement. So it makes Cu₂O unstable against CuO and Cu, though the real one is stable.", "r²SCAN puts Cu's and Ag's filled d levels too high, so such a compound's gap is typically 0.8 to 1.5 eV too narrow, and can close."], "caution": "Some of these results are doubtful; see the notes after them.", "structure": {"origin_choice": 2, "cell": {"a": 4.246}, "sites": [["Cu", "4b", 0, 0, 0], ["O", "2a", 0.25, 0.25, 0.25]], "relaxed_in": "r²SCAN", "starting_structure": "a measured one from the Crystallography Open Database"}, "values": {"host_band_gap_eV": 2.03, "stable_charges": [0], "further_charges_may_be_stable": true, "transition_levels": [], "formation_energy_with_fermi_level_at_valence_band_top_eV": {"0": 0.54}, "formation_energy_with_fermi_level_in_mid_gap_eV": 0.54, "growth_for_these_energies": {"favours_the_defect": "most", "chemical_potentials_from_elements_at_0_K_eV": {"O": -1.54}, "in_equilibrium_with": ["the phases into which the crystal would decompose, in its place", "elemental Cu"]}}, "ground_state": {"method": "r²SCAN", "program": "our DFT code", "energy_above_hull_meV_per_atom": 27, "magnetic_order": "none"}, "notes_on_the_results": {"notes": ["Aligned by the mean electrostatic potential, HSE06's valence-band top lies 0.85 eV below r²SCAN's, and its conduction-band bottom 0.39 eV above r²SCAN's, whose gap is 0.79 eV with the supercell's settings. Unless it is said below, a deep level stays put while those edges move, so its depth changes by that edge's shift.", "With r²SCAN, VASP also relaxed the states that are stable or nearly so in a larger supercell, of 120 atoms whose images lie 12.7 Å apart, and corrected them likewise. That changed their energies by −0.09 eV at 0. The results include those changes, while the structures and any other state's energy are the first cell's. Counting from the valence-band top, the first cell alone gave no level in the gap.", "The defect is neutral at every Fermi level, with no level in the gap.", "At a charge of 0, its 4 nearest Cu (at first 1.84 Å away) move about 0.35 Å inwards.", "These energies put the crystal 27 meV per atom above its competing phases of other formulas, which is within the functional's error, so it is taken as level with them, which narrows the chemical potentials' range or fixes them.", "No run was made at a negative charge, since the search stops where PBEsol shows no level of the defect's own for more electrons, so such a state isn't ruled out."]}, "run_times": {"this_property": ["Our DFT code, r²SCAN single point (6 atoms, 108 k-points): 4 s on 4 vCPUs (AMD EPYC).", "Our DFT code, HSE06 single point (6 atoms, 256 k-points): 11 s on 16 vCPUs (AMD EPYC).", "Our DFT code, r²SCAN single point with band energies (6 atoms, 256 k-points, bands at 4 k-points): 6 s on 4 vCPUs (AMD EPYC).", "Our DFT code, r²SCAN DFPT Γ-point phonons, permittivity and Born charges with their ground state (6 atoms, 500 k-points, 500-point k-mesh for the density and further k-points of its own for the field's response): 13 s on 16 vCPUs (AMD EPYC).", "pydefect, finite-size charge corrections, 3 runs: 2 s each on 4 vCPUs (AMD EPYC), summing to 6 s.", "Its runs, timed or not, include those on the perfect crystal, and any on an element, but not those behind its hull of competing phases."]}}